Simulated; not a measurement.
{"formula": "AgBiOS", "space_group": "P4/nmm", "property": "infrared spectrum", "method": {"name": "r²SCAN, from the harmonic vibrations at Γ and the Born charges", "program": "dft", "known_error": "In our tests of r²SCAN on 200 measured infrared and Raman lines of 41 crystals, half of the frequencies were within 1.6% and nine in ten within 7%, soft ones worst, but no intensity was compared with a measurement."}, "notes": ["By symmetry, the optical modes are 2A1g + 2B1g + 4Eg, seen in Raman spectra alone; and 3A2u + 3Eu, seen in infrared spectra alone.", "Only a few kinds of bond are examined in naming a mode's motion, so it may also stretch others.", "The lines are at their harmonic, transverse frequencies, and a negative one is imaginary. Stability away from Γ wasn't calculated. Intensities are areas, averaged over directions and for a mole of the formula as it's written. A relative one has the largest as 100, and is null where symmetry forbids the line. Brackets give the direction of the field that is absorbed. Only the main shares of the kinetic energy are given.", "The values leave out spin–orbit coupling.", "The remaining notes are on the crystal's structure and ground state.", "r²SCAN puts Cu's and Ag's filled d levels too high, so such a compound's gap is typically 0.6 to 1.1 eV too narrow, and can close.", "With spin–orbit coupling a gap in r²SCAN is usually too narrow, so it needn't be nearer the real one than the gap without."], "caution": "Some of these results are doubtful; see the notes after them.", "values": {"infrared_active_lines": 6, "strongest_line_cm-1": null, "as_calculated_for_the_unstable_structure": {"strongest_line_cm-1": null, "its_intensity_km_per_mol": null, "total_intensity_km_per_mol": 4122, "highest_polar_longitudinal_frequency_cm-1": 504, "lines": [{"frequency_cm-1": -32, "symmetry": "Eu (⊥ c)", "relative_intensity": 100, "raman_active": false, "kinetic_energy": "S 80%"}, {"frequency_cm-1": 27, "symmetry": "Eu (⊥ c)", "relative_intensity": 0, "raman_active": false, "kinetic_energy": "Ag 66%, Bi 33%"}, {"frequency_cm-1": 52, "symmetry": "B1g", "relative_intensity": null, "raman_active": true, "kinetic_energy": "Ag 100%"}, {"frequency_cm-1": 55, "symmetry": "Eg", "relative_intensity": null, "raman_active": true, "kinetic_energy": "Bi 98%"}, {"frequency_cm-1": 84, "symmetry": "A2u (∥ c)", "relative_intensity": 2, "raman_active": false, "kinetic_energy": "Ag 51%, Bi 38%"}, {"frequency_cm-1": 130, "symmetry": "Eg", "relative_intensity": null, "raman_active": true, "kinetic_energy": "Ag 56%, S 43%"}, {"frequency_cm-1": 152, "symmetry": "A1g", "relative_intensity": null, "raman_active": true, "kinetic_energy": "Bi 98%"}, {"frequency_cm-1": 165, "symmetry": "Eg", "relative_intensity": null, "raman_active": true, "kinetic_energy": "S 55%, Ag 44%"}, {"frequency_cm-1": 168, "symmetry": "A2u (∥ c)", "relative_intensity": 32, "raman_active": false, "kinetic_energy": "S 73%, Ag 19%"}, {"frequency_cm-1": 260, "symmetry": "A1g", "relative_intensity": null, "raman_active": true, "kinetic_energy": "S 98%"}, {"frequency_cm-1": 261, "symmetry": "Eu (⊥ c)", "relative_intensity": 66, "raman_active": false, "kinetic_energy": "O 87%", "motion": "stretches Bi–O"}, {"frequency_cm-1": 369, "symmetry": "B1g", "relative_intensity": null, "raman_active": true, "kinetic_energy": "O 100%", "motion": "stretches Bi–O"}, {"frequency_cm-1": 418, "symmetry": "Eg", "relative_intensity": null, "raman_active": true, "kinetic_energy": "O 99%", "motion": "stretches Bi–O"}, {"frequency_cm-1": 442, "symmetry": "A2u (∥ c)", "relative_intensity": 34, "raman_active": false, "kinetic_energy": "O 88%", "motion": "stretches Bi–O"}]}}, "structure": {"origin_choice": 2, "cell": {"a": 3.941, "c": 9.201}, "sites": [["Ag", "2a", 0.75, 0.25, 0], ["Bi", "2c", 0.25, 0.25, 0.3648], ["O", "2b", 0.75, 0.25, 0.5], ["S", "2c", 0.25, 0.25, 0.8015]], "relaxed_in": "r²SCAN", "starting_structure": "a calculated one, made by putting other elements into a structure from the Materials Project or the Crystallography Open Database and relaxing it with the learned potential PET-OMat"}, "ground_state": {"method": "r²SCAN", "program": "dft", "energy_above_hull_meV_per_atom": 11, "magnetic_order": "none"}, "notes_on_the_results": {"notes": ["The mode at 32i cm⁻¹ would give the strongest line if its frequency were real. No line or strength counts as a value, since the structure is unstable.", "The Born charges, as means over directions and each element's atoms, are 1.26 for Ag, 5.76 for Bi, −3.82 for O and −3.20 for S.", "An imaginary frequency means that in r²SCAN the crystal would distort along that vibration. Moving the atoms along the vibration at 32i cm⁻¹ would lower the space group to Aem2 or Pmn2_1, or further, depending on how its components are combined.", "The remaining notes are on the crystal's structure and ground state.", "The crystal lies 11 meV per atom above another structure of this formula, one from our own calculations in space group Pcca."]}, "run_times": {"this_property": ["r²SCAN DFPT Γ-point phonons, permittivity and Born charges with their ground state (8 atoms, 192 k-points, further k-points of its own for the field's response): 35 s on 16 vCPUs (AMD EPYC).", "r²SCAN DFPT Γ-point phonons with their ground state (8 atoms, 600 k-points): 87 s on 16 vCPUs (Intel Xeon).", "Together these used 33 vCPU-minutes."]}}